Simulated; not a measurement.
{"formula": "LiAc2WO6", "space_group": "P2_1/c", "property": "relaxed structure and formation energy", "method": {"name": "r²SCAN+U (U = 3 eV on W)", "program": "dft", "known_error": "On oxides and halides with a U in our tests, it missed measured formation enthalpies by 0.03 eV per atom and volumes by 1% on average."}, "notes": ["A learned potential took the relaxation's first steps, and DFT finished it. No distortion of lower symmetry was looked for, except any that an order of spins or orbitals brings, so the crystal may be unstable against one.", "The values with spin–orbit coupling rest on a further run, with no atom moved and the spins started along c. All the others leave it out.", "The hull is built from a list of measured and predicted phases of these elements, in the same method. Most of those were relaxed by a learned potential and then loosely by DFT, which in a few left the potential's cell as it was.", "The energies of the metals with a U, and of O₂, F₂ and Cl₂, each have a shift that is fitted to measured formation enthalpies.", "A label such as O1 counts that element's sites, in the structure's order.", "Through its 6 O, Li shares faces with 2 Ac, edges with 6 Ac, and corners with 6 W. Through its 9 O, Ac shares faces with 1 Li and 1 W, edges with 3 Li, 6 Ac and 3 W, and corners with 6 Ac. Through its 6 O, W shares faces with 2 Ac, edges with 6 Ac, and corners with 6 Li.", "The formation energy is relative to bcc Li, fcc Ac, W's fitted energy and O₂'s fitted energy.", "Our list of phases has no other structure of this formula, so none was compared.", "Actinium has no stable isotope, so this crystal is radioactive.", "The formation energy isn't corrected for spin–orbit coupling.", "The gap in r²SCAN+U may be too narrow, but a U on Mo or W can also open a gap in a crystal that is really a metal.", "The magnetic orders were compared without spin–orbit coupling, which is strong on W, and can change which is lowest.", "r²SCAN+U can choose the wrong magnetic order, or give one to a crystal that really has none.", "A U can give moments to a compound with one d electron that really has none, as it does the metal SrVO₃, and VO₂, whose ions really pair."], "caution": "Some of these results are doubtful; see the notes after them.", "values": {"formation_energy_eV_per_atom": -3.089, "energy_above_hull_meV_per_atom": 0, "band_gap_eV": 1.74, "gap_is_direct": false, "least_direct_gap_eV": 1.83, "density_g_per_cm3": 9.32, "volume_Å3_per_atom": 13.2, "magnetic_order": "antiferromagnetic", "kind_of_order_is_decided_in_this_method": true, "net_moment_μB_per_formula_unit": 0.0, "band_gap_with_spin_orbit_eV": 1.66, "dimensions_of_bonding": 3, "is_polar": false, "nearest_neighbours_Å": {"W–O": 1.98, "Li–O": 2.14, "Ac–O": 2.51}, "neighbours": {"Li": "6 O (4 at 2.14 and 2 at 2.15 Å) [LiO₆ octahedron]", "Ac": "9 O at 2.51 to 3.06 Å [2 more O at 3.27 to 3.36 Å]", "W": "6 O at 1.98 Å [WO₆ octahedron]", "O1": "1 W at 1.98 Å, 1 Li at 2.14 Å and 3 Ac (1 at 2.55, 1 at 2.78 and 1 at 2.81 Å)", "O2": "1 W at 1.98 Å, 1 Li at 2.15 Å and 3 Ac (1 at 2.55, 1 at 2.72 and 1 at 2.87 Å)", "O3": "1 W at 1.98 Å, 1 Li at 2.14 Å and 3 Ac (1 at 2.51, 1 at 2.66 and 1 at 3.06 Å)"}, "shortest_distances_of_other_pairs_Å": {"Li–Ac": 3.32, "Ac–W": 3.32}, "lowest_mixture_of_other_formulas": [{"formula": "Ac2WO6", "space_group": "P2_12_12_1", "share_of_atoms": 0.525, "formation_energy_eV_per_atom": -3.266, "structure_is_by_analogy": true}, {"formula": "Li4WO5", "space_group": "P-1", "share_of_atoms": 0.25, "formation_energy_eV_per_atom": -2.373, "structure_is_by_analogy": true}, {"formula": "Ac2O3", "space_group": "P-3m1", "share_of_atoms": 0.208, "formation_energy_eV_per_atom": -3.688, "structure_is_from": "the Materials Project"}, {"formula": "W", "share_of_atoms": 0.017}], "energy_above_that_mixture_meV_per_atom": -13}, "structure": {"cell": {"a": 5.773, "b": 5.661, "c": 9.935, "beta": 125.59}, "sites": [["Li", "2a", 0, 0, 0], ["Ac", "4e", 0.2454, 0.0345, 0.7491], ["W", "2d", 0.5, 0, 0.5], ["O", "4e", 0.1932, 0.2045, 0.467], ["O", "4e", 0.2517, 0.7287, 0.4594], ["O", "4e", 0.3298, 0.001, 0.2601]], "relaxed_in": "r²SCAN+U (U = 3 eV on W)", "before_relaxation": {"source": "a calculated one from the Alexandria database", "space_group": "P2_1/c", "cell": {"a": 5.822, "b": 5.807, "c": 10.024, "beta": 125.26}, "sites": [["Li", "2a", 0, 0, 0], ["Ac", "4e", 0.2415, 0.0461, 0.7481], ["W", "2d", 0.5, 0, 0.5], ["O", "4e", 0.1793, 0.1957, 0.461], ["O", "4e", 0.2566, 0.7245, 0.4531], ["O", "4e", 0.3404, 0.0141, 0.2594]]}}, "notes_on_the_results": {"notes": ["The lowest calculated mixture of competing phases rests on the fitted energy of W, with which that metal's compounds are usually off by 0.1 eV for each of its atoms, and seldom by over 0.3. Alloys and other metal-rich compounds of W are left out in r²SCAN+U, and one of them might lower the mixture.", "Occupations of the d shells' natural orbitals, out of 1 for each spin, with U = 3 eV on W: W, majority 0.94, 0.38 × 2, 0.28 × 2 and minority 0.37 × 2, 0.27, 0.26, 0.23.", "The electrons with a U may settle in several states, and this is the lowest that a search found in this cell.", "The band gap is indirect, from a point near k = (0.28, 0.5, −0.68) to the zone-boundary point k = (0.5, 0, −1). The least direct gap lies at the zone-boundary point k = (0.5, 0.5, −0.5). Here k is in the reciprocal axes of the conventional cell."]}, "run_times": {"relaxation_and_ground_state": ["The learned potential PET-MAD, first guess at the structure, which DFT may not use (20 atoms): 16 s on 4 vCPUs (AMD EPYC).", "r²SCAN+U single point, 10 runs (20 atoms): from 14 s (24 k-points, light settings) to 45 s (36 k-points, spin-polarised) on 4 vCPUs, summing to 5.7 min.", "r²SCAN+U single point, 8 runs (spin-polarised): from 25 s (40 atoms, 12 k-points, light settings) to 1.9 min (20 atoms, 150 k-points) on 16 vCPUs (Intel Xeon), summing to 6.9 min.", "r²SCAN+U search for the lowest filling of the orbitals, 2 runs (20 atoms, 12 k-points, spin-polarised, light settings): 27 s to 3.5 min each on 4 vCPUs.", "r²SCAN+U relaxation (20 atoms, 36 k-points, spin-polarised, 10 steps): 2.5 min on 16 vCPUs (Intel Xeon).", "r²SCAN+U single point with band energies, 4 runs (20 atoms, spin-polarised): from 25 s (24 k-points, bands at 17 k-points) to 2.6 min (150 k-points, bands at 149 k-points) on 16 vCPUs, summing to 5.6 min.", "r²SCAN+U+SOC single point with band energies (20 atoms, 24 k-points, bands at 17 k-points): 3.6 min on 16 vCPUs (Intel Xeon).", "Together these used 5.6 vCPU-hours."]}}